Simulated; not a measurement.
{"series": "Knocking W, kicked with all its shared ligands, off bare W(110), along the normal, after a modification (added O)", "what_changes": "the coverage, and with it the site", "about": "These values are gathered from the members' own records, and the series may have further members that aren't given here. A pair of members is compared in the methods that have both. The methods disagree on it if two put it in opposite orders, each by more than any stated margin, and it's otherwise too close to tell if one is within that margin. Signs are counted likewise. A percentage is null where the mean size is within the margin. Agreement between methods doesn't show that they're right.", "quantities": [{"quantity": "the least kick that takes it off, in eV", "methods_and_checks": ["Molecular dynamics in r²SCAN in VASP, on few k-points, with each threshold found to within 3%. Where surfaces are compared, each has one site, chosen for its few bonds to the host, and beside a foreign atom if any is. It needn't be the easiest site. A group's atoms all get the same velocity, and the threshold for a recoil of just one of them could be quite different. A sample was searched again in other functionals. Three thresholds in r²SCAN were checked against electron-beam damage. A threshold's largest part is the energy to free an atom, which was checked by 24 elements' cohesive energies, without zero-point or spin–orbit terms. In r²SCAN those are a mean of 0.36 eV (6%) off, and the differences between elements 0.51 eV (25%), of which 94% have the right sign. The three thresholds meet the marks that were set beforehand, but those differences miss theirs, of 20%, so a comparison between elemental solids is rough."], "members": [{"member": "4 in the cell, or 4.7 per nm²: WO₂ from atom 54, with 14 bonds to W", "note": "W leaves.", "r²SCAN": 13.7}, {"member": "6 in the cell, or 7.1 per nm²: WO₂ from atom 48, with 14 bonds to W", "note": "W leaves.", "r²SCAN": 13.4}]}, {"quantity": "the frozen removal energy, in eV", "methods_and_checks": ["In VASP, on few k-points. The energy to take the kicked atoms far away with every atom frozen, theirs and the slab's, as single points on the r²SCAN structure. The slab and the free atoms are each neutral, and each the lowest that a few starting spins led to. The other methods start from r²SCAN's electronic states, and only rVV10 has long-range dispersion. Nothing relaxes, so it's more than a desorption energy. It can't be measured."], "members": [{"member": "4 in the cell, or 4.7 per nm²: WO₂ from atom 54, with 14 bonds to W", "r²SCAN": 16.62, "r²SCAN+rVV10": 17.18, "PBEsol": 16.93, "RPBE": 14.01}, {"member": "6 in the cell, or 7.1 per nm²: WO₂ from atom 48, with 14 bonds to W", "r²SCAN": 16.32, "r²SCAN+rVV10": 16.89, "PBEsol": 16.65, "RPBE": 13.72}], "agreement": {"margin": 0.1, "all methods": {"on_each_member's_sign": {"agree": 2, "disagree": 0}, "on_each_pair's_order": {"agree": 1, "disagree": 0}}, "r²SCAN+rVV10 against r²SCAN": {"on_each_member's_sign": {"agree": 2, "disagree": 0}, "on_each_pair's_order": {"agree": 1, "disagree": 0}, "mean_difference": 0.565, "mean_absolute_difference_as_percent_of_the_mean_size": 3.4, "mean_absolute_difference_in_changes_between_members_as_percent_of_their_mean_size": 3.3}, "PBEsol against r²SCAN": {"on_each_member's_sign": {"agree": 2, "disagree": 0}, "on_each_pair's_order": {"agree": 1, "disagree": 0}, "mean_difference": 0.32, "mean_absolute_difference_as_percent_of_the_mean_size": 1.9, "mean_absolute_difference_in_changes_between_members_as_percent_of_their_mean_size": 6.7}, "RPBE against r²SCAN": {"on_each_member's_sign": {"agree": 2, "disagree": 0}, "on_each_pair's_order": {"agree": 1, "disagree": 0}, "mean_difference": -2.61, "mean_absolute_difference_as_percent_of_the_mean_size": 15.8, "mean_absolute_difference_in_changes_between_members_as_percent_of_their_mean_size": 3.3}}}]}